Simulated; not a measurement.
{"material": "amorphous Si₇₆Y₂₄ oxide", "family": "silicate glasses and oxynitrides", "design": {"base": "Si", "second": "Y", "second_percent": 24, "third": null, "third_percent": 0, "fourth": null, "fourth_percent": 0, "nitrogen": 0}, "nominal_atomic_percent": {"O": 65.28, "Si": 26.39, "Y": 8.33}, "method": "One cell of this glass, which learned potentials quenched from the melt and DFT then relaxed. One cell's values scatter about the glass's. Springs kept the hot anions from pairing. So fast a quench leaves more disorder than a real glass has, and the composition may really crystallise or unmix. VASP then calculated the cells in r²SCAN+rVV10 at one k-point, without spin. A cell counts as relaxed if no force is over 0.15 eV/Å. A learned potential proposes how the ions follow a strain or a field, and directions in which it slides are pinned. That can leave one cell's modulus a fifth too high. The moduli are Voigt's averages, an upper bound. Neighbours are counted within 1.32 times the cation's usual distance to its three nearest anions, and their means are over the cations. The mean bond length averages each kind of bond's median. The formation energy is from the elements' crystals and molecules, whose runs had their own cutoff and k-meshes, with no correction. The electrons' responses are plain r²SCAN's. The spectrum is of independent electrons on a finer mesh, with the empty bands raised by HSE06's shift. Tauc's line is fitted where α is 30,000 to 200,000 per cm, and no gap is given where it ends well below the cells' lowest transitions. The index is at 633 nm, from ε∞ in a finite field, with that spectrum's dispersion.", "check_against_measurements": {"summary": "Against measurements on dense films and bulk glasses of oxides and oxynitrides, this method's mean error, and its root-mean-square error in a change, were: density 1% low and 5% (45 cases); Young's modulus 18% low and 21% (29 cases); index 1% high and 3% (34 cases); dielectric constant κ 3% low and 37% (76 cases); Tauc gap 13% low and 23% (31 cases, and 1 with no value). Over amorphous materials of all sorts, they were 1% high and 2% for 50 bond lengths, and 1% high and 13% for 53 coordination numbers. No formation energy or thermal conductivity was compared.", "properties": {"density": {"bar": "met", "least_change_taken_as_resolved": "12%"}, "Young's modulus": {"bar": "missed, with an error in a change of 21% (23% among films), against a bar of 11% and 64% for predicting no change", "least_change_taken_as_resolved": "26%"}, "refractive index": {"bar": "missed, with an error in a change of 4.1% among films, against a bar of 3.5% and 19% for predicting no change", "least_change_taken_as_resolved": "7%"}, "dielectric constant κ": {"bar": "missed, with an error in a change of 37% (45% among films), against a bar of 15% and 90% for predicting no change", "least_change_taken_as_resolved": "45%"}, "Tauc gap": {"bar": "missed, with an error in a change of 23%, against a bar of 9% and 39% for predicting no change", "least_change_taken_as_resolved": "26%"}, "mean bond length": {"bar": "missed, with an error in a change of 2.7% among films, against a bar of 2% and 22% for predicting no change", "least_change_taken_as_resolved": "4%"}, "mean coordination number": {"bar": "missed, with an error in a change of 13% (15% among films), against a bar of 10% and 69% for predicting no change", "least_change_taken_as_resolved": "17%"}}}, "atoms_in_the_cell": {"O": 64, "Si": 26, "Y": 8}, "density_g_per_cm3": 2.811, "youngs_modulus_gpa": 70.105, "mean_coordination": 4.471, "mean_bond_length_angstrom": 1.84, "formation_energy_ev_per_atom": -3.155, "bulk_modulus_gpa": 44.456, "shear_modulus_gpa": 28.333, "failures": [], "structure_from_the_learned_potential": {"cubic_cell_side_angstrom": 11.346, "positions_angstrom": {"O": [[11.156, 10.248, 8.457], [10.135, 5.835, 3.105], [7.507, 2.537, 8.67], [9.187, 4.952, 9.867], [3.146, 6.285, 8.389], [6.547, 9.467, 8.623], [3.322, 10.755, 2.64], [0.952, 9.648, 2.623], [2.238, 4.211, 1.195], [6.824, 4.369, 2.543], [10.735, 8.824, 6.207], [0.03, 0.899, 1.244], [5.362, 1.077, 2.975], [10.106, 10.201, 4.078], [3.953, 7.977, 4.927], [1.042, 10.771, 10.678], [10.366, 6.445, 0.463], [1.664, 2.081, 10.913], [10.35, 3.716, 4.806], [0.071, 4.12, 11.085], [8.028, 6.567, 1.731], [3.032, 1.921, 2.159], [3.945, 10.019, 9.906], [6.309, 10.225, 11.044], [2.407, 1.009, 7.597], [0.272, 7.825, 4.159], [10.638, 1.321, 10.064], [3.121, 4.032, 3.665], [10.156, 1.148, 5.824], [3.732, 2.523, 5.763], [6.42, 0.716, 7.131], [5.704, 3.677, 4.728], [7.804, 5.415, 7.417], [1.093, 2.529, 5.83], [2.39, 10.053, 4.951], [2.437, 3.759, 7.624], [5.32, 0.946, 9.566], [1.336, 7.134, 6.639], [8.985, 4.286, 0.989], [4.862, 4.27, 8.607], [3.572, 9.293, 7.221], [5.87, 6.242, 4.27], [1.09, 0.586, 3.697], [0.556, 5.842, 8.793], [8.148, 5.025, 4.688], [10.326, 3.164, 7.391], [9.928, 1.338, 3.319], [6.489, 6.874, 8.995], [7.927, 7.943, 6.668], [3.903, 5.347, 5.688], [10.022, 8.356, 2.167], [8.831, 9.411, 10.423], [4.37, 0.452, 0.531], [5.085, 10.382, 5.333], [8.998, 10.41, 7.306], [7.9, 0.17, 4.799], [6.539, 5.02, 0.044], [2.632, 4.412, 10.102], [5.536, 7.117, 6.761], [7.798, 0.221, 9.39], [10.401, 6.141, 5.71], [0.728, 2.948, 2.835], [10.056, 7.915, 8.51], [1.641, 8.276, 9.146]], "Si": [[0.097, 1.456, 2.736], [7.461, 10.016, 9.895], [4.777, 6.689, 5.389], [3.333, 4.62, 8.671], [6.638, 1.187, 8.66], [6.682, 4.858, 4.048], [10.027, 4.89, 11.226], [9.747, 5.173, 4.517], [1.637, 3.696, 11.116], [9.477, 0.319, 4.51], [2.391, 2.369, 6.803], [0.071, 7.478, 5.707], [2.287, 3.285, 2.497], [7.53, 5.05, 1.249], [7.078, 6.856, 7.467], [10.841, 2.672, 5.945], [1.971, 10.597, 3.474], [4.058, 3.915, 4.961], [4.97, 11.062, 10.606], [0.497, 0.918, 11.031], [10.119, 9.28, 7.619], [1.596, 6.911, 8.273], [3.765, 9.469, 5.614], [4.106, 0.724, 2.079], [10.963, 9.053, 3.305], [9.618, 6.803, 1.89]], "Y": [[4.669, 8.158, 8.829], [9.59, 1.108, 8.318], [5.856, 1.152, 4.987], [2.1, 10.498, 8.665], [7.082, 9.908, 6.484], [6.846, 4.574, 9.348], [10.007, 5.398, 7.957], [10.922, 8.892, 10.331]]}}, "structure_relaxed_by_dft": {"cubic_cell_side_angstrom": 11.335, "positions_angstrom": {"O": [[11.137, 10.262, 8.433], [10.119, 5.824, 3.106], [7.505, 2.549, 8.668], [9.177, 4.953, 9.86], [3.143, 6.282, 8.381], [6.546, 9.461, 8.61], [3.317, 10.756, 2.654], [0.948, 9.646, 2.612], [2.245, 4.215, 1.191], [6.84, 4.342, 2.555], [10.736, 8.814, 6.2], [0.032, 0.899, 1.246], [5.352, 1.104, 2.982], [10.088, 10.183, 4.078], [3.936, 7.972, 4.919], [1.032, 10.749, 10.671], [10.365, 6.429, 0.466], [1.682, 2.071, 10.906], [10.326, 3.704, 4.807], [0.084, 4.11, 11.069], [8.017, 6.546, 1.716], [3.01, 1.922, 2.165], [3.942, 10.017, 9.889], [6.303, 10.228, 11.032], [2.396, 1.005, 7.591], [0.284, 7.815, 4.149], [10.638, 1.333, 10.058], [3.116, 4.039, 3.671], [10.148, 1.134, 5.809], [3.727, 2.514, 5.758], [6.416, 0.72, 7.124], [5.699, 3.674, 4.737], [7.8, 5.41, 7.403], [1.091, 2.523, 5.815], [2.364, 10.046, 4.957], [2.428, 3.759, 7.606], [5.319, 0.959, 9.559], [1.349, 7.125, 6.627], [8.991, 4.266, 0.992], [4.867, 4.267, 8.561], [3.553, 9.276, 7.22], [5.849, 6.23, 4.249], [1.075, 0.594, 3.702], [0.554, 5.822, 8.778], [8.134, 5.034, 4.704], [10.322, 3.136, 7.392], [9.902, 1.339, 3.308], [6.489, 6.876, 8.983], [7.939, 7.941, 6.653], [3.905, 5.344, 5.706], [10.011, 8.339, 2.167], [8.828, 9.406, 10.417], [4.361, 0.46, 0.538], [5.06, 10.38, 5.335], [8.978, 10.395, 7.288], [7.88, 0.165, 4.792], [6.53, 4.97, 0.05], [2.646, 4.402, 10.082], [5.548, 7.133, 6.739], [7.794, 0.224, 9.374], [10.397, 6.134, 5.71], [0.716, 2.962, 2.833], [10.055, 7.914, 8.506], [1.622, 8.266, 9.138]], "Si": [[0.087, 1.466, 2.734], [7.456, 10.01, 9.885], [4.769, 6.688, 5.381], [3.337, 4.618, 8.647], [6.637, 1.199, 8.65], [6.676, 4.85, 4.05], [10.028, 4.876, 11.214], [9.733, 5.166, 4.52], [1.651, 3.689, 11.099], [9.458, 0.314, 4.497], [2.385, 2.364, 6.792], [0.082, 7.467, 5.697], [2.28, 3.294, 2.498], [7.529, 5.018, 1.249], [7.085, 6.857, 7.454], [10.828, 2.656, 5.937], [1.959, 10.595, 3.476], [4.054, 3.915, 4.966], [4.961, 11.066, 10.597], [0.504, 0.917, 11.025], [10.104, 9.273, 7.605], [1.59, 6.901, 8.263], [3.744, 9.461, 5.613], [4.098, 0.738, 2.086], [10.952, 9.043, 3.3], [9.607, 6.789, 1.888]], "Y": [[4.673, 8.156, 8.825], [9.607, 1.074, 8.308], [5.846, 1.157, 4.994], [2.092, 10.486, 8.652], [7.064, 9.898, 6.463], [6.84, 4.569, 9.332], [9.999, 5.36, 7.947], [10.917, 8.885, 10.328]]}}, "run_times": ["melt and quench on the learned potential PET-MAD-S 1.6 (with VASP's single points, to correct its pressure), 6 runs (98 atoms): 5,179 to 6,313 s each on 4 vCPUs (AMD EPYC).", "r²SCAN+rVV10 relaxation in VASP, 6 runs (98 atoms): 422 to 1,235 s each on 16 vCPUs (AMD EPYC, Intel Xeon).", "r²SCAN response to a field in VASP, 4 runs (98 atoms): 1,489 to 3,008 s each on 16 vCPUs (AMD EPYC).", "r²SCAN+rVV10 force constants in VASP, 4 runs (98 atoms): 457 to 788 s each on 16 vCPUs (AMD EPYC, Intel Xeon).", "r²SCAN+rVV10 elastic constants in VASP, 6 runs (98 atoms): 714 to 1,422 s each on 16 vCPUs (AMD EPYC, Intel Xeon).", "HSE06 levels in VASP, 4 runs (98 atoms): 164 to 326 s each on 16 vCPUs (AMD EPYC).", "r²SCAN optical spectrum in VASP, 4 runs (98 atoms): 398 to 741 s each on 16 vCPUs (AMD EPYC, Intel Xeon).", "r²SCAN response to a field in VASP (again, by damped steps, as the Born charges had missed their sum rule) (98 atoms): 3,013 s on 16 vCPUs (AMD EPYC)."]}